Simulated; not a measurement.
{"formula": "PdIn8Sn2", "space_group": "C2/m", "property": "electric field gradients and quadrupole couplings", "method": {"name": "r²SCAN", "program": "our DFT code", "known_error": "In our tests on 74 crystals, 83 quadrupole couplings of various elements lay typically 10% from the measured ones, and within 25% four times in five, though small ones can be far off."}, "notes": ["The gradients are for atoms at rest. Vzz is the tensor's principal value of largest size. A coupling is the size of eQVzz/h, for the isotope's tabulated quadrupole moment Q (Stone, IAEA, INDC(NDS)-0833, 2021). A site's number counts its element's sites in the structure's order.", "Spin–orbit coupling is left out, which can move the gradients at and beside In and Sn. In our tests it moved some heavy elements' by next to nothing, and Bi's in Bi₂Se₃ by over half.", "The gradient at Pd is what is left of large parts that cancel. In our repeats of gradients over 0.3 × 10²¹ V/m² that passed our other checks, our DFT code's and VASP's sizes differed by over a quarter at 3 of 36 sites of Pd and 12 of 55 of Pt.", "The remaining notes are on the crystal's structure and ground state.", "r²SCAN puts grey tin, the reference for Sn, about 0.1 eV per atom too far below white tin, the metal (against the real difference in Mehl et al., arXiv:2010.07168). So a metal's formation energy can be about 0.1 eV too high for each Sn atom, as our fit to measured intermetallics also finds, with a wide scatter. That changes its energy above the hull only where elemental Sn is a competing phase."], "caution": "Some of these results are doubtful; see the notes after them.", "values": {"sites": {"Pd": {"Vzz_1e21_V_per_m2": -1.54, "asymmetry": 0.22, "isotope": "105Pd", "quadrupole_coupling_size_MHz": 24.5, "highest_NQR_line_MHz": 7.29}, "In1": {"Vzz_1e21_V_per_m2": -7.59, "asymmetry": 0.07, "Vzz_axis": "along a (towards a neighbouring Pd)", "isotope": "115In", "quadrupole_coupling_size_MHz": 142, "highest_NQR_line_MHz": 23.6}, "In2": {"Vzz_1e21_V_per_m2": -11.5, "asymmetry": 0.78, "Vzz_axis": "towards a neighbouring Pd", "isotope": "115In", "quadrupole_coupling_size_MHz": 215, "highest_NQR_line_MHz": 34.1}, "In3": {"Vzz_1e21_V_per_m2": 3.91, "asymmetry": 0.04, "Vzz_axis": "towards a neighbouring Sn", "isotope": "115In", "quadrupole_coupling_size_MHz": 73.1, "highest_NQR_line_MHz": 12.2}, "In4": {"Vzz_1e21_V_per_m2": -6.23, "asymmetry": 0.72, "Vzz_axis": "along b", "isotope": "115In", "quadrupole_coupling_size_MHz": 116, "highest_NQR_line_MHz": 18.5}, "Sn": {"Vzz_1e21_V_per_m2": -4.42, "asymmetry": 1.0}}}, "structure": {"cell": {"a": 20.234, "b": 4.353, "c": 6.559, "beta": 98.79}, "sites": [["Pd", "2a", 0, 0, 0], ["In", "4i", 0.1361, 0, 0.9586], ["In", "4i", 0.0856, 0, 0.3808], ["In", "4i", 0.2795, 0, 0.7794], ["In", "4i", 0.5246, 0, 0.7534], ["Sn", "4i", 0.3322, 0, 0.3609]], "relaxed_in": "r²SCAN", "starting_structure": "a calculated one from the Alexandria database"}, "ground_state": {"method": "r²SCAN", "program": "our DFT code", "energy_above_hull_meV_per_atom": 54, "magnetic_order": "none"}, "notes_on_the_results": {"notes": ["By Löwdin's projections, In1's p orbital along the axis of Vzz holds 0.69 electrons, and the two across it 0.59 each on average; In2's p orbital along the axis of Vzz holds 0.65 electrons, and the two across it 0.52 each on average; In4's p orbital along the axis of Vzz holds 0.66 electrons, and the two across it 0.58 each on average. These counts move charge from anions to cations, so they compare only between sites with like neighbours, and to about 0.03 electron. In our tests an imbalance of under 0.2 electron followed the gradient poorly.", "At Pd and Sn, a coarser mesh of k-points may change the gradient by up to a quarter, or by 0.04 × 10²¹ V/m² where it is small.", "Where the asymmetry is near 1, Vzz's sign and axis say little.", "The remaining notes are on the crystal's structure and ground state.", "The crystal's relaxation moved far from the starting structure."]}, "run_times": {"this_property": ["Our DFT code, r²SCAN single point with electric field gradients, 2 runs (11 atoms): 13 s (336 k-points) and 25 s (750 k-points) on 16 vCPUs (AMD EPYC).", "Our DFT code, r²SCAN single point (11 atoms, 336 k-points): 22 s on 16 vCPUs (AMD EPYC).", "Together these used 16 vCPU-minutes."]}}